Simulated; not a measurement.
{"formula": "GdTiO3", "space_group": "Pnma", "property": "orbital make-up of the electronic states", "method": {"name": "r²SCAN+U (U = 1.4 eV on Ti), with Löwdin's projections of the states", "program": "our DFT code", "known_error": "In our tests on eleven compounds of Cr to Ni, VASP's U, which acts on other orbitals than our DFT code's, gave the d states 1 to 9 points more of the valence edge, in one made the lowest empty state another band's, and moved the d states' centre up by up to 0.4 eV and the anion's p down by up to 0.6 in the five where those were compared, while another choice of orbitals often changes a share by 10 to 60% of itself."}, "notes": ["Our DFT code projects the states on free atoms' orbitals, made orthogonal by Löwdin's method, and our own script averages over energy, so counts and shares are approximate.", "A shell's centre is the mean energy of the middle 80% of its filled states, over all its element's atoms, and its marks are the means around their 10% and 90% points. Its count includes its share of the bonds, so a formally empty shell has one too.", "What a shell has below the lowest energy that is counted, as in the 2s bands of N, O and F, is left out, so its count can be short.", "r²SCAN puts Gd's filled 4f states about 3 eV too high, and its empty ones too low.", "Energies are from the valence-band top, and states are counted down to −12 eV. A shell may have gaps between its marks, so its centre is a mean and needn't be a level. Weight in a distant band can pull a mark far out, and the centre too.", "The U lowers the filled states of the shell that it acts on and raises the empty ones, so these figures depend on its size.", "The shares of the highest filled and the lowest empty state are means over any states that are degenerate with them. Those within 0.3 eV can differ, since a flatter band nearby can outweigh that state.", "The rest of the states lies in shells that aren't named, such as most elements' outer s, or in no orbital, as between the atoms. Most metals' empty p shells aren't projected on, so their neighbours' counts and shares take in part of that weight.", "The d shell of Gd is wide enough to take in part of the neighbours' states, so its weight in the filled states can be too high.", "These states are calculated without spin–orbit coupling, which would split Gd 4f.", "The remaining notes are on the crystal's structure and ground state.", "In our tests on oxides, the gap in r²SCAN with a U missed measured ones by 0.5 eV on average, and was about as often too wide as too narrow.", "r²SCAN+U can choose the wrong magnetic order, or give one to a crystal that really has none."], "caution": "The crystal's structure or ground state is in some doubt; see the notes after the results.", "values": {"filled_shells": {"Gd 5d": {"electrons_per_atom": 1.2, "centre_eV": -5.45, "lower_mark_eV": -6.7, "upper_mark_eV": -3.8}, "Gd 4f": {"electrons_per_atom": 7.1, "centre_eV": -5.01, "lower_mark_eV": -5.5, "upper_mark_eV": -4.3}, "Ti 3d": {"electrons_per_atom": 2.1, "centre_eV": -3.65, "lower_mark_eV": -6.4, "upper_mark_eV": -0.1}, "O 2p": {"electrons_per_atom": 4.9, "centre_eV": -4.93, "lower_mark_eV": -6.5, "upper_mark_eV": -3.5}}, "shares_within_0.3_eV_of_the_valence_band_top_percent": {"Ti 3d": 76, "O 2p": 16, "Gd 5d": 3, "Gd 4f": 3, "the rest": 2}, "shares_within_0.3_eV_of_the_conduction_band_bottom_percent": {"Ti 3d": 75, "Gd 4f": 13, "O 2p": 7, "Gd 5d": 4, "the rest": 1}, "shares_of_the_highest_filled_state_percent": {"Ti 3d": 73, "O 2p": 17, "Gd 4f": 4, "Gd 5d": 3, "the rest": 2}, "shares_of_the_lowest_empty_state_percent": {"Ti 3d": 91, "Gd 4f": 3, "O 2p": 3, "Gd 5d": 2, "the rest": 1}, "other_spins_edge_below_the_valence_band_top_eV": 3.08, "other_spins_edge_above_the_conduction_band_bottom_eV": 0.56, "top_and_bottom_have_opposite_spins": false}, "structure": {"cell": {"a": 5.745, "b": 7.659, "c": 5.391}, "sites": [["Gd", "4c", 0.0733, 0.25, 0.478], ["Ti", "4a", 0, 0, 0], ["O", "4c", 0.4644, 0.25, 0.6156], ["O", "8d", 0.1921, 0.5551, 0.6934]], "relaxed_in": "r²SCAN+U (U = 1.4 eV on Ti)", "starting_structure": "a calculated one from the Materials Project"}, "ground_state": {"method": "r²SCAN+U", "program": "our DFT code", "energy_above_hull_meV_per_atom": 0, "magnetic_order": "ferrimagnetic"}, "notes_on_the_results": {"notes": ["The remaining notes are on the crystal's structure and ground state.", "The lowest calculated mixture of competing phases rests on the fitted energy of Ti, with which that metal's compounds are usually off by 0.1 eV for each of its atoms, and seldom by over 0.3. Alloys and other metal-rich compounds of Ti are left out in r²SCAN+U, and one of them might lower the mixture.", "The electrons with a U may settle in several states, and this is the lowest that a search found in this cell."]}, "run_times": {"this_property": ["Our DFT code, r²SCAN+U single point with density of states (20 atoms, 100 k-points, 880-point k-mesh for the density of states, spin-polarised): 60 s on 16 vCPUs (AMD EPYC)."]}}